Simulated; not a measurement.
{"formula": "TiNb", "space_group": "P2_1/m", "property": "magnetic moments under pressure", "method": {"name": "r²SCAN, from cells of slightly less and more volume with the shape and atoms relaxed, at 0 K", "program": "dft", "known_error": "In our tests of r²SCAN on three strongly magnetic metals, the net moment's fall with pressure was within 12% of the measured one in two of them, but three times too small in YFe₂, and in 29 crystals whose d ln m/d ln V was 1 or more, another meta-GGA found no magnetic order in half, and typically differed by a factor of two in the rest."}, "caution": "Some of these results are doubtful; see the notes after them.", "structure": {"cell": {"a": 5.703, "b": 4.609, "c": 8.518, "beta": 109.69}, "sites": [["Ti", "2e", 0.1043, 0.25, 0.4144], ["Ti", "2e", 0.6063, 0.25, 0.4173], ["Ti", "2e", 0.6366, 0.25, 0.0862], ["Nb", "2e", 0.1358, 0.25, 0.7501], ["Nb", "2e", 0.1361, 0.25, 0.0824], ["Nb", "2e", 0.6285, 0.25, 0.7529]], "relaxed_in": "r²SCAN", "starting_structure": "a calculated one from the Open Quantum Materials Database"}, "values": {"log_moment_slope_with_log_volume": null, "hydrostatic_bulk_modulus_GPa": null}, "ground_state": {"method": "r²SCAN", "program": "dft", "energy_above_hull_meV_per_atom": 48, "magnetic_order": "antiferromagnetic", "kind_of_order_is_decided_in_this_method": false}, "notes_on_the_results": {"notes": ["Under pressure the cell's shape doesn't follow smoothly, so the numbers that follow may be far off, and don't count as results. With 2% less and more volume (steps of 0.02 in ln V), and the shape and atoms relaxed, in the same magnetic order, the pressure changes by +2.60 and −2.39 GPa, which is a bulk modulus of 125 GPa. Each 1% of volume changes a by 0.13%, b by 0.41% and c by 0.42%, and the angles too. The integral of the spin density's size, which is 0.27 μB per atom, changes by −66.75% when squeezed and by +44.20% when stretched, so d ln m/d ln V is 27.74.", "The remaining notes are on the crystal's structure and ground state.", "Another structure of this formula, one from OQMD in space group P2_1/m too but with its atoms arranged differently, lies 8 meV per atom below the crystal.", "The magnetic order is undecided, since the lowest states are too close to rank with confidence. DFT often gives a metal weak moments that the real one lacks, so this one's may not be real."]}, "run_times": {"this_property": ["r²SCAN relaxation in a fixed cell, 11 runs (12 atoms, 420 k-points, spin-polarised): from 99 s (2 steps) to 8.1 min (5 steps) on 16 vCPUs, summing to 48 min."]}}